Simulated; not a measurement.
{"formula": "NaPd3Si2", "space_group": "Imm2", "property": "Seebeck coefficient against doping and temperature", "of": {"carriers": "electrons"}, "method": {"name": "Boltzmann equation at a constant relaxation time, on HSE06's bands with spin–orbit coupling, as our own script fitted them to its levels and r²SCAN's", "program": "The DFT code and BoltzTraP2 26.3.1", "known_error": "In our tests on five undoped semimetals at 300 K, it had the wrong sign in two, and missed the measured coefficients by 8 to 79 μV/K, while it gave another, Fe₂VAl, a false gap of about 1 eV. In later tests with the DFT code on ScAs and WSi₂, whose bands overlap by over 1 eV, it had the right signs, and missed their small coefficients by up to 7 μV/K. Our only test on a doped crystal whose bands overlap by over 0.1 eV in r²SCAN was Cu₃SbSe₄, which is really a semiconductor, and there it missed measured coefficients by up to 370 μV/K."}, "notes": ["Each mass is that of one parabolic band with as many electrons and the same conductivity or Seebeck coefficient. Those are of the electrons alone, and count the undoped crystal's own among them.", "The values without an axis are for grains of all orientations side by side.", "While one sign of carrier conducts, the coefficient depends on how the relaxation time changes with energy, and not on its length. The second set of values has scattering in proportion to the density of states, which in doped crystals missed measurements by more, nearly always falling short, and sometimes had the wrong sign. Among undoped semimetals it had the measured sign in CoSi, NbP, NbAs, TaAs and ScAs, but on r²SCAN's bands not in Fe₂VAl.", "Doping only moves the Fermi level in the static crystal's bands, which is crude at 10²¹ per cm³. Phonon drag and polarons are left out, and whether the crystal can be so doped or so heated isn't calculated."], "caution": "Some of these results are doubtful; see the notes after them.", "values": {"net_doping_per_cm3": [1e+18, 1e+19, 1e+20, 1e+21], "seebeck_coefficient_microvolt_per_K": {"300 K": [-8, -8, -8, -5], "600 K": [-13, -13, -13, -9], "900 K": [-16, -16, -16, -13]}, "seebeck_coefficient_with_scattering_by_density_of_states_microvolt_per_K": {"300 K": [-9, -9, -8, 1], "600 K": [-13, -13, -12, -1], "900 K": [-14, -14, -13, -3]}, "seebeck_coefficient_by_axis_microvolt_per_K": {"a": {"300 K": [-16, -16, -15, -10], "600 K": [-30, -30, -29, -21], "900 K": [-40, -40, -39, -30]}, "b": {"300 K": [-8, -8, -8, -5], "600 K": [-13, -13, -13, -10], "900 K": [-17, -17, -17, -14]}, "c": {"300 K": [-1, -1, -1, 2], "600 K": [2, 2, 2, 6], "900 K": [7, 7, 7, 8]}}, "conductivity_over_relaxation_time_1e18_per_ohm_m_s": {"300 K": [210, 210, 220, 240], "600 K": [210, 210, 220, 230], "900 K": [210, 210, 210, 230]}, "conductivity_over_relaxation_time_by_axis_1e18_per_ohm_m_s": {"a": {"300 K": [200, 200, 200, 240], "600 K": [200, 200, 200, 230], "900 K": [190, 190, 200, 230]}, "b": {"300 K": [240, 240, 240, 260], "600 K": [240, 240, 240, 260], "900 K": [240, 240, 240, 260]}, "c": {"300 K": [210, 210, 210, 210], "600 K": [210, 210, 210, 200], "900 K": [210, 210, 210, 200]}}, "undoped_seebeck_coefficient_microvolt_per_K": {"300 K": -8, "600 K": -13, "900 K": -16}, "undoped_seebeck_coefficient_with_scattering_by_density_of_states_microvolt_per_K": {"300 K": -9, "600 K": -13, "900 K": -14}, "undoped_seebeck_coefficient_by_axis_microvolt_per_K": {"a": {"300 K": -16, "600 K": -30, "900 K": -40}, "b": {"300 K": -8, "600 K": -13, "900 K": -17}, "c": {"300 K": -1, "600 K": 2, "900 K": 7}}, "undoped_conductivity_over_relaxation_time_1e18_per_ohm_m_s": {"300 K": 210, "600 K": 210, "900 K": 210}, "undoped_conductivity_over_relaxation_time_by_axis_1e18_per_ohm_m_s": {"a": {"300 K": 200, "600 K": 200, "900 K": 190}, "b": {"300 K": 240, "600 K": 240, "900 K": 240}, "c": {"300 K": 210, "600 K": 210, "900 K": 210}}, "undoped_carriers_of_each_sign_per_cm3": {"300 K": 1.1e+21, "600 K": 1.1e+21, "900 K": 1.2e+21}, "fermi_level_above_the_conduction_band_bottom_eV": {"300 K": [0.49, 0.5, 0.5, 0.6], "600 K": [0.49, 0.5, 0.5, 0.6], "900 K": [0.49, 0.5, 0.5, 0.59]}, "conductivity_mass_in_electron_masses": {"300 K": [0.25, 0.25, 0.26, 0.31], "600 K": [0.27, 0.27, 0.27, 0.32], "900 K": [0.29, 0.29, 0.29, 0.34]}, "seebeck_mass_in_electron_masses": {"300 K": [0.86, 0.86, 0.84, 0.68], "600 K": [0.85, 0.85, 0.84, 0.7], "900 K": [0.83, 0.83, 0.82, 0.74]}, "highest_power_factor_over_relaxation_time_1e10_W_per_m_K2_s": {"300 K": 1.4, "600 K": 3.9, "900 K": 5.6}, "doping_at_that_power_factor_per_cm3": {"300 K": 1e+17, "600 K": 1e+17, "900 K": 1e+17}, "seebeck_coefficient_at_that_power_factor_microvolt_per_K": {"300 K": -8, "600 K": -13, "900 K": -16}, "overlap_of_these_bands_eV": 1.1}, "structure": {"cell": {"a": 7.06, "b": 9.747, "c": 5.695}, "sites": [["Na", "2a", 0, 0, 0], ["Na", "2b", 0, 0.5, 0.4355], ["Pd", "4c", 0.2159, 0, 0.4843], ["Pd", "8e", 0.2008, 0.2494, 0.2281], ["Si", "4d", 0, 0.1906, 0.5551], ["Si", "4d", 0, 0.3453, 0.9216]], "relaxed_in": "r²SCAN", "starting_structure": "a calculated one from the Materials Project"}, "ground_state": {"method": "r²SCAN", "program": "dft", "energy_above_hull_meV_per_atom": 0, "magnetic_order": "none"}, "notes_on_the_results": {"notes": ["The bands are r²SCAN's, corrected by a fit to HSE06's own levels at 62 k-points. Near the edges the fit misses a point that is left out of it by about 27 meV, on average.", "The bands have an overlap of 1.10 eV, against an overlap of 0.88 eV in r²SCAN with spin–orbit coupling. A narrow gap or an overlap can change much with the method, and these results with it. HSE06 was made self-consistent on a thin k-mesh, which can widen a narrow gap by about 0.05 eV.", "Within 0.3 eV of their bottom, the conduction bands have minima at a point near k = (0.44, 0.5, 0.49) (4 valleys, in one spin–orbit branch), at the zone-boundary point k = (0.5, 0.5, 0.5) (2 valleys, in one spin–orbit branch, 0.02 eV higher), at a point near k = (0.38, 0.17, 0) (4 valleys, in one spin–orbit branch, 0.19 eV higher) and at a point near k = (0, 0, 0.31) (2 valleys, 0.21 eV higher). Here k is in the reciprocal axes of the conventional cell. Valleys with a barrier of under 15 meV between them count as one. Where the coupling parts the spins, a valley that is named for a point may lie beside it.", "BoltzTraP2 interpolated the bands from 761 k-points that symmetry leaves distinct, and misses further points in and around the overlap by about 9 meV.", "If the real crystal has a gap, even HSE06 may leave it too narrow or closed, since the structure was relaxed without one, which can move the bonds that set it.", "The undoped crystal's own electrons and holes change the coefficient by 10 μV/K or more up to 10²¹ per cm³ at 300 K, up to 10²¹ at 600 K and up to 10²¹ at 900 K, and the second set's often at heavier doping and lower temperature too. Those values hang on the overlap, and on giving electrons and holes the same relaxation time.", "The undoped values hang on the overlap, and the coefficient above all on the assumption that electrons and holes have the same relaxation time.", "The highest power factor is sought among the dopings of 10¹⁷ to 10²¹ per cm³ that give the coefficient the carriers' own sign, and leave the Fermi level within 0.5 eV of the overlap. At 300, 600 and 900 K it is still rising at one of those limits. At 300, 600 and 900 K its coefficient is under 100 μV/K in size, so the carriers' own conduction of heat would leave a poor thermoelectric."]}, "run_times": {"this_property": ["r²SCAN+SOC single point with band energies, 14 runs (12 atoms, 288 k-points): from 25 s (bands at 80 k-points) to 1.8 min (bands at 79 k-points) on 16 vCPUs, summing to 12 min.", "Gaussian-process model of a hybrid's correction to the bands, 5 runs: 1 to 2 s each on 4 vCPUs (AMD EPYC), summing to 8 s.", "HSE06+SOC single point with band energies, 5 runs (12 atoms, 3×3×3 k-mesh, light settings): from 61 s (bands at 9 k-points) to 4.0 min (bands at 12 k-points) on 16 vCPUs, summing to 13 min.", "BoltzTraP2, band interpolation and Boltzmann transport (12 atoms, 18 bands, 761 irreducible k-points): 23 s on 4 vCPUs (AMD EPYC).", "BoltzTraP2, band interpolation and search for valleys (12 atoms, 18 bands, 761 irreducible k-points): 16 s on 4 vCPUs (AMD EPYC).", "Together these used 6.8 vCPU-hours."]}}